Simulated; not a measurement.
{"film": "amorphous In–Ga–Zn oxide (In:Ga:Zn = 3:2:1)", "defect": "an added O₂ molecule", "series": "O₂ molecules in amorphous In–Ga–Zn oxide (In:Ga:Zn = 3:2:1), from site to site", "method": "Plane-wave PAW DFT in our DFT code, at the one k-point (¼, ¼, ¼) and at the film's own fixed lattice. r²SCAN found the structures, with the middle of a smooth cutoff at 330 eV in the searches and then at 540 eV. HSE06, DD-PBE0 and HISS are single points at those structures, at 510 eV. DD-PBE0 has 1/ε∞ = 0.267 of exact exchange, by the film's calculated ε∞, and HISS is a double range-separated hybrid. An even number of electrons was relaxed without spin, and then tested for a lower magnetic state in r²SCAN, but not in the hybrids. \"HSE06, relaxed\" is no single point, but has each structure converged again in HSE06. At each charge DFT relaxed starting structures about the site. Where a first round of those gave a form of the wanted sort, with an even number of electrons, a learned potential proposed more. The lowest form of that sort was taken, which needn't be the lowest in the cell. Where hops were searched, it then settled, step by step, into any lower minimum that it reaches with its charge kept, either over less than 0.2 eV or, if that minimum is no hop away, by a way no higher than its lowest hop. The film wasn't annealed about it. The two added O stay bonded: as a molecule at 0, a superoxide at −1 and a peroxide at −2. Unlike other even forms, the molecule was relaxed with spin, as a triplet, and has to keep at least 1.4 of its spin of 2 on its own atoms. Two separate added O may lie lower, and so may the charge −4, as two oxide ions. The first starts lay within about 3.5 Å of the chosen O, and were followed wherever they relaxed to. No dispersion correction was added, which would lower a molecule's energy in the film. Its turning and rattling are treated as harmonic vibrations, which is crude in a wide void. A formation energy has the Fermi level at the same method's conduction edge, counts O from ½O₂ at rest, and has Kumagai and Oba's correction for a charge's images. A level (q/q′) is the Fermi level at which those charges' lowest forms tie. Unless they say otherwise, levels are counted from the same method's conduction edge in the perfect cell, with its atoms at rest, so a positive one is in the band. The valence edge is that cell's highest filled level, and a level under it means that the holes would rather be in the band. Two charges' forms may lie at different places, and what is calculated from both then includes the energy of that move. The edges are from a 2×2×2 mesh through Γ. Electrons that spread over more than a quarter of the atoms are the band's, and give no value. Atoms' charges and spins, lengths and harmonic wavenumbers are r²SCAN's, the last with all but the defect's own atoms held. A free energy adds the ideal gases, those atoms' modes and an O₂'s spin states, less the chosen O's three modes for each O of the film that those atoms include or replace, and no other change in the film's vibrations or edges. To see whether the glass itself had relaxed, each of r²SCAN's forms was undone and relaxed, which can miss a gain. A form one hop away wasn't, and may include one. It's the end of a hop that was recorded, and others may end lower. In, Ga and Zn count as bonded to O, F or N within 2.65, 2.35 and 2.5 Å, and to Cl within 0.35 more. Two anions are bonded within 2.1 Å, or 2.3 with Cl. A metal's count of O leaves out an added O₂. Its bond to O is broken or made if it passes that length by 0.15 Å on both sides. Coordinates are in Å from the middle of the defect's anions, or from the O that has most of a lone hole, as are a form's distances to the chosen site and to other forms. The film's change leaves out any atom that is added or taken out, with its bonds.", "film's_making": "The film is modelled by 8 cubic, periodic and stoichiometric cells of 174 atoms, with no surface and no hydrogen of their own. A learned potential cooled each from a melt, at 10 K/ps from 1,900 to 700 K, at no pressure. r²SCAN relaxed the cells to zero pressure, though a cube keeps a shear stress of about 1 GPa, and aged them: it put a vacancy (neutral, and +2) or a proton at each O, or a hydride beside each metal atom, relaxed, undid that and relaxed again, and kept any form that was over 0.04 eV lower with no O–O or metal–metal bond. A wider search can still find lower ones. A sputtered or ALD film isn't made so, and its structure may differ.", "known_errors": "At 30 sites of ten such defects in three compositions, r²SCAN's search was repeated with up to twice the starts and other random shakes. Of their 55 forms, 51 kept their energy within 0.05 eV. The other four differed by 0.3 to 0.5 eV (20 to 35% of r²SCAN's mean gap), two each way, so a search can miss a lower form. In cells four times as large, relaxed again in r²SCAN at the lower cutoff and with no new search, 55 formation energies moved by 0.13 eV, and 39 levels by 0.12 (root mean squares; both about 9% of that gap). Those of charged added O, of two holes and of two trapped electrons moved by up to 0.5. At the same structures, 16 r²SCAN levels differed in VASP by 0.04 eV, and 47 formation energies by 0.08 (root mean squares; 3 and 6% of that gap). From each method's conduction edge, 27 two-electron levels of added O, and of N, F or Cl in an O's place, lay on average 0.60 eV higher in r²SCAN than in the RPA with G₀W₀'s edge, and 0.42 higher in HSE06 (20 and 14% of G₀W₀'s gap). DD-PBE0's and HISS's differed from the RPA's by 2 and 4% of it (root mean squares).", "lab_check": "No energy or level of this defect in an amorphous film was compared with a measurement, so those and their trends with composition are unchecked. We found no sound measured energy of a peroxide of In, Ga or Zn. In crystals, the enthalpies of making Li₂O₂, SrO₂ and BaO₂ from their metals' oxides and O₂ were compared with measured ones, at 298 K and with r²SCAN's harmonic modes. HSE06's were too high by 0.29 eV for each added O (a root mean square; 49% of their size), which misses our bar of 0.2 eV, DD-PBE0's by 49%, HISS's by 41% and r²SCAN's by 27%. HSE06's changes between metals were off by 17% of the measured changes, within our bar of 50%. HSE06's gap of amorphous InGaZnO₄ is 21% under measured ones, and DD-PBE0's and HISS's are 8 to 9% over.", "cell": {"atoms": "In36 Ga24 Zn12 O102", "side_Å": 12.99, "film's_density_g/cm³": 6.15}, "site": "cell 3, site 88, an O that was chosen beside its cell's widest void", "cell's_gap_eV": {"r²SCAN": 1.45, "HSE06": 2.5, "DD-PBE0": 3.36, "HISS": 3.44, "HSE06, relaxed": 2.59}, "calculated_static_permittivity_in_the_correction": 14.0, "charges": [{"charge": "0", "starting_structures": "28, of which 6 shared their charge with a band, or had another spin on the molecule", "it_is": "a triplet O₂ molecule", "bonds": ["O–O at 1.215 Å"], "its_anions": [{"atom": "O", "its_metals_(and_how_many_O_each_has)": "Zn at 2.36 Å (4 O)", "Bader_charge_e": -0.08, "spin": 0.9}, {"atom": "O", "its_metals_(and_how_many_O_each_has)": "none", "Bader_charge_e": -0.08, "spin": 0.88}], "from_the_chosen_site_Å": 2.16, "film's_change": {"furthest_move": "O by 0.42 Å"}, "its_own_atoms'_wavenumbers_cm⁻¹": [1497, 258, 198, 185, 140, 102], "formation_energy_eV": {"r²SCAN": 0.85, "HSE06": 1.31, "DD-PBE0": 1.28, "HISS": 1.16, "HSE06, relaxed": 1.29}, "to_add_for_a_free_energy_eV": {"against": "0.2 bar of O₂", "100 °C": 0.65, "250 °C": 0.89}}, {"charge": "−1", "starting_structures": "14, of which 1 shared their charge with a band, or had another spin on the molecule", "it_is": "a superoxide ion", "bonds": ["O–O at 1.334 Å"], "its_anions": [{"atom": "O", "its_metals_(and_how_many_O_each_has)": "Zn at 2.17 Å (4 O)", "Bader_charge_e": -0.42, "spin": 0.45}, {"atom": "O", "its_metals_(and_how_many_O_each_has)": "In at 2.31 Å (6 O)", "Bader_charge_e": -0.39, "spin": 0.47}], "from_the_chosen_site_Å": 1.96, "film's_change": {"furthest_move": "O by 0.72 Å", "move_over_0.5_Å": "1 O"}, "atoms_within_3.5_Å_xyz": "O 0.27 0.23 0.56; O -0.27 -0.23 -0.56; In 1.37 -1.85 -0.73; Zn -0.39 2.28 0.76; O 0.02 -2.50 0.86; O 2.03 -0.07 -1.73; O -2.12 1.44 1.03; O 0.42 2.65 -1.01; In 0.76 1.28 -2.61; Zn -2.26 -0.13 2.07; In 1.00 -1.66 2.47; O 1.78 2.43 1.33; O -0.80 -0.75 3.22; Ga 2.92 1.02 1.42; O 1.95 0.19 2.82; O -2.95 -1.60 0.77", "its_own_atoms'_wavenumbers_cm⁻¹": [1157, 358, 291, 226, 210, 154], "highest_filled_Kohn–Sham_level,_where_it's_over_the_valence_edge_and_lies_at_the_defect,_from_the_conduction_edge_eV": {"r²SCAN": -0.51, "HSE06": -1.68, "DD-PBE0": -2.56, "HISS": -2.73, "HSE06, relaxed": -1.65}, "formation_energy_eV": {"r²SCAN": 0.54, "HSE06": 0.73, "DD-PBE0": 0.32, "HISS": 0.03, "HSE06, relaxed": 0.68}, "of_which_the_images'_correction_in_r²SCAN_eV": 0.09, "to_add_for_a_free_energy_eV": {"against": "0.2 bar of O₂", "100 °C": 0.7}}, {"charge": "−2", "starting_structures": "49", "it_is": "a peroxide ion", "bonds": ["O–O at 1.474 Å"], "its_anions": [{"atom": "O", "its_metals_(and_how_many_O_each_has)": "Ga at 2.13 Å (4 O), In at 2.29 Å (5 O)", "Bader_charge_e": -0.7}, {"atom": "O", "its_metals_(and_how_many_O_each_has)": "In at 2.20 Å (5 O), In at 2.25 Å (6 O), In at 2.40 Å (5 O)", "Bader_charge_e": -0.71}], "from_the_chosen_site_Å": 2.95, "film's_change": {"furthest_move": "O by 1.22 Å", "move_over_0.5_Å": "2 O, 1 Zn and 1 In", "bonds_broken": "2 In–O and 2 Zn–O", "bonds_made": "2 In–O and 2 Zn–O"}, "atoms_within_3.5_Å_xyz": "O -0.42 0.51 0.33; O 0.42 -0.51 -0.33; In -0.92 -1.11 -2.03; O -1.82 -1.77 0.23; In 0.22 -2.52 0.52; Ga -2.00 1.55 -0.65; O 0.69 0.52 -2.51; O 0.26 -1.25 2.33; In 0.49 2.57 0.74; In 2.50 0.16 -1.31; O 2.04 2.14 -0.62; In -2.22 -0.62 2.01; In 2.04 -0.15 2.33; O -2.58 0.16 -1.73; O 2.99 -0.82 0.54; O -0.73 2.88 -1.10; O -2.72 1.27 1.04; O 1.09 1.76 2.57", "its_own_atoms'_wavenumbers_cm⁻¹": [866, 521, 390, 346, 336, 241], "highest_filled_Kohn–Sham_level,_where_it's_over_the_valence_edge_and_lies_at_the_defect,_from_the_conduction_edge_eV": {"r²SCAN": -0.9, "HSE06": -1.96, "DD-PBE0": -2.82, "HISS": -2.94, "HSE06, relaxed": -1.9}, "formation_energy_eV": {"r²SCAN": 0.19, "HSE06": 0.23, "DD-PBE0": -0.55, "HISS": -0.93, "HSE06, relaxed": 0.11}, "of_which_the_images'_correction_in_r²SCAN_eV": 0.35, "to_add_for_a_free_energy_eV": {"against": "0.2 bar of O₂", "100 °C": 0.77}}], "between_the_charges'_forms_in_r²SCAN_Å": {"0 and −1": 0.5, "0 and −2": 5.1, "−1 and −2": 4.8}, "levels_from_the_conduction_edge_eV": {"(0/−2)": {"r²SCAN": -0.33, "HSE06": -0.54, "DD-PBE0": -0.92, "HISS": -1.05, "HSE06, relaxed": -0.59}, "(0/−1)": {"r²SCAN": -0.31, "HSE06": -0.57, "DD-PBE0": -0.96, "HISS": -1.13, "HSE06, relaxed": -0.61}, "(−1/−2)": {"r²SCAN": -0.35, "HSE06": -0.51, "DD-PBE0": -0.88, "HISS": -0.96, "HSE06, relaxed": -0.56}}, "correlation_energy_U,_the_second_electron's_level_less_the_first's_eV": {"r²SCAN": -0.04, "HSE06": 0.07, "DD-PBE0": 0.08, "HISS": 0.17, "HSE06, relaxed": 0.05}, "stablest_of_these_charges_at_the_conduction_edge,_before_any_hop": {"r²SCAN": "−2", "HSE06": "−2", "DD-PBE0": "−2", "HISS": "−2", "HSE06, relaxed": "−2"}, "those_methods_agree_on_it": true, "note_on_the_runs": "A run of rough relaxations has up to four, with the time of all and the steps of the longest.", "run_times": ["rough r²SCAN relaxations of a search, in our DFT code, 8 runs (174 to 176 atoms): 66 to 1,873 s each on 8 vCPUs (AMD EPYC, AMD EPYC 9755, Intel Xeon).", "rough r²SCAN relaxations of a search, in our DFT code, 31 runs (174 to 176 atoms): 78 to 1,843 s each on 4 vCPUs (AMD EPYC, Intel Xeon).", "relaxations with a learned potential, and not DFT, 2 runs (176 atoms): 8 to 10 s each on one shared H100.", "r²SCAN relaxation and single point, in our DFT code (176 atoms): 1,226 s on 16 vCPUs (AMD EPYC).", "single points in HSE06, DD-PBE0, HISS, with the search for lower states, in our DFT code, 3 runs (176 atoms): 48 to 145 s each on one H100.", "HSE06 relaxation and single point, in our DFT code, 3 runs (176 atoms): 25 to 65 s each on one H100.", "r²SCAN force constants by finite differences, in our DFT code, 4 runs (174 to 176 atoms): 368 to 1,267 s each on 8 vCPUs (AMD EPYC, AMD EPYC 9755, Intel Xeon).", "r²SCAN relaxation and single point, in our DFT code, 3 runs (174 to 176 atoms): 183 to 413 s each on 8 vCPUs (AMD EPYC).", "the molecule O₂ in each method, in our DFT code (2 atoms): 291 s on 8 vCPUs (AMD EPYC).", "single points in HSE06, DD-PBE0, HISS, with the search for lower states, in our DFT code (174 atoms): 47 s on one H200.", "HSE06 relaxation and single point, in our DFT code (174 atoms): 20 s on one H200.", "single points in r²SCAN, HSE06, DD-PBE0, HISS, with the search for lower states, in our DFT code (174 atoms): 126 s on one H200.", "single points in HSE06, with the search for lower states, in our DFT code (174 atoms): 36 s on one H200."]}